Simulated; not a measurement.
{"formula": "Rb3BaMg2H9", "space_group": "P-3m1", "property": "effective masses", "method": {"name": "r²SCAN without spin–orbit coupling or phonons, as the bare bands' conductivity masses, averaged over each edge's carriers at 300 K", "program": "The DFT code and BoltzTraP2 26.3.1", "known_error": "In our tests against HSE06 with spin–orbit coupling, r²SCAN's mean masses were 8% off for the electrons of 12 semiconductors and 13% off for the holes of nine, which were mostly too light."}, "notes": ["A carrier's mass is the harmonic mean over directions.", "The distance to the next band is the least at one k-point, among the states within 0.1 eV of the edge.", "The remaining notes are on the crystal's structure and ground state.", "The gap in r²SCAN is typically 20 to 30% too narrow, by our tests."], "values": {"electron_mass_mₑ": 0.62, "electron_masses_by_direction_mₑ": {"in the ab plane": 0.62, "along c": 0.64}, "electron_density_of_states_mass_mₑ": 1.3, "effective_density_of_conduction_states_at_300_K_per_cm3": 3.7e+19, "conduction_bottom_at": "M", "distance_to_the_next_conduction_band_eV": 0.88, "hole_mass_mₑ": 0.91, "hole_masses_by_direction_mₑ": {"in the ab plane": 0.86, "along c": 1.0}, "hole_density_of_states_mass_mₑ": 3.0, "effective_density_of_valence_states_at_300_K_per_cm3": 1.3e+20, "valence_top_at": "M", "distance_to_the_next_valence_band_eV": 0.4}, "structure": {"cell": {"a": 6.107, "c": 8.023}, "sites": [["Rb", "1a", 0, 0, 0], ["Rb", "2d", "1/3", "2/3", 0.2841], ["Ba", "1b", 0, 0, 0.5], ["Mg", "2d", "1/3", "2/3", 0.8452], ["H", "3e", 0.5, 0, 0], ["H", "6i", 0.1812, 0.8188, 0.7096]], "relaxed_in": "r²SCAN", "starting_structure": "a calculated one from the Alexandria database"}, "ground_state": {"method": "r²SCAN", "program": "dft", "energy_above_hull_meV_per_atom": 73, "magnetic_order": "none"}, "run_times": {"this_property": ["r²SCAN single point with band energies (15 atoms, 36 k-points, bands at 31 k-points): 13 s on 4 vCPUs (Intel Xeon).", "r²SCAN single point with band energies, 4 runs (15 atoms, 36 k-points): from 6 s (bands at 259 k-points) to 14 s (bands at 320 k-points) on 16 vCPUs, summing to 36 s.", "BoltzTraP2, band interpolation and Boltzmann transport (15 atoms, 3 bands, 457 irreducible k-points): 6 s on 4 vCPUs (AMD EPYC).", "Together these used 11 vCPU-minutes."]}}